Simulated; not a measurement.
{"formula": "Sr2ZnGe2O7", "space_group": "P-42_1m", "property": "spin–orbit splittings at the band edges", "method": {"name": "r²SCAN with spin–orbit coupling", "program": "dft", "known_error": "In our tests on 11 semiconductors with no atom heavier than tellurium, r²SCAN's split-off energies were typically 5% under the measured ones (in Carrier and Wei, arXiv:cond-mat/0403409), while its gaps are usually too narrow, and its spin splittings have had only one test against measurement (Sakano et al., arXiv:1205.3005)."}, "notes": ["The bands, and so the gap, were made self-consistent with spin–orbit coupling, with no atom moved.", "Coordinates of k are in the reciprocal axes of the conventional cell.", "The remaining notes are on the crystal's structure and ground state.", "The gap in r²SCAN is typically 20 to 30% too narrow, by our tests."], "values": {"r²SCAN_gap_without_the_coupling_eV": 3.77, "r²SCAN_gap_with_the_coupling_eV": 3.77, "valence_top_at": "near k = (0.02, 0, 0.5)", "conduction_bottom_at": "Γ", "valence_spin_splitting_meV": 1, "valence_spin_splitting_coefficient_α_eV_Å": "under 0.05", "conduction_spin_splitting_meV": 0, "conduction_spin_splitting_coefficient_α_eV_Å": "under 0.05"}, "measured": ["Measured: band gap 4.31 eV (powder, 295 K, diffuse reflectance)."], "structure": {"cell": {"a": 8.153, "c": 5.33}, "sites": [["Sr", "4e", 0.1651, 0.6651, 0.4932], ["Zn", "2a", 0, 0, 0], ["Ge", "4e", 0.3569, 0.8569, 0.0474], ["O", "2c", 0, 0.5, 0.8198], ["O", "4e", 0.3616, 0.8616, 0.7245], ["O", "8f", 0.082, 0.1787, 0.7932]], "relaxed_in": "r²SCAN", "starting_structure": "a measured one from the Crystallography Open Database"}, "ground_state": {"method": "r²SCAN", "program": "dft", "energy_above_hull_meV_per_atom": 0, "magnetic_order": "none"}, "notes_on_the_results": {"notes": ["Without the coupling, neither edge is a threefold level that lies clear of the other bands, so no split-off energy is given.", "Spins at the valence edge: the band's two branches lie within 1 meV of each other. Near Z they have no splitting that is linear in k, or one with a coefficient under 0.05 eV Å.", "Spins at the conduction edge: the band's two branches lie within 1 meV of each other. Near Γ they have no splitting that is linear in k, or one with a coefficient under 0.05 eV Å."]}, "run_times": {"this_property": ["r²SCAN+SOC single point with band energies (24 atoms, 24 k-points, with a search for the band edges): 9.1 min on 16 vCPUs (AMD EPYC)."]}}